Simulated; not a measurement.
{"formula": "V4CuAlC2", "space_group": "P-6m2", "property": "relaxed structure and formation energy", "method": {"name": "r²SCAN", "program": "dft", "known_error": "On alloys and other crystals with few anions or none in our tests, it missed measured formation enthalpies by 0.05 eV per atom and volumes by 1.5% on average. Its competing phases and elements may have used any of our builds. Put on one zero, their energies agreed within 0.13 meV per atom in nine of ten, but about one magnetic run in fifty ended in another state."}, "notes": ["A learned potential took the relaxation's first steps, and DFT finished it. No distortion of lower symmetry was looked for, except any that an order of spins or orbitals brings, so the crystal may be unstable against one.", "The hull is built from a list of measured and predicted phases of these elements, in the same method. Most of those were relaxed by a learned potential and then loosely by DFT, which in a few left the potential's cell as it was.", "In our tests the cohesive energies of 22 transition metals missed by 0.4 eV per atom on average, and a compound carries its elements' errors in proportion.", "The states at the Fermi level are averaged over about 0.1 eV.", "A label such as V1 counts that element's sites, in the structure's order.", "Our list of phases has no other structure of this formula, so none was compared."], "structure": {"cell": {"a": 2.88, "c": 12.888}, "sites": [["V", "2g", 0, 0, 0.332], ["V", "2h", "1/3", "2/3", 0.1593], ["Cu", "1a", 0, 0, 0], ["Al", "1d", "1/3", "2/3", 0.5], ["C", "2i", "2/3", "1/3", 0.2444]], "relaxed_in": "r²SCAN", "before_relaxation": {"source": "a calculated one from the Open Quantum Materials Database", "space_group": "P-6m2", "cell": {"a": 2.897, "c": 12.913}, "sites": [["V", "2g", 0, 0, 0.3326], ["V", "2h", "1/3", "2/3", 0.1609], ["Cu", "1a", 0, 0, 0], ["Al", "1d", "1/3", "2/3", 0.5], ["C", "2i", "2/3", "1/3", 0.2455]]}}, "values": {"formation_energy_eV_per_atom": -0.43, "energy_above_hull_meV_per_atom": 86, "cohesive_energy_eV_per_atom": 5.61, "band_gap_eV": 0.0, "states_at_fermi_level_per_eV_per_atom": 0.59, "unenhanced_sommerfeld_coefficient_mJ_per_K2_per_mol_of_atoms": 1.4, "density_g_per_cm3": 5.71, "volume_Å3_per_atom": 11.57, "magnetic_order": "none", "dimensions_of_bonding": 3, "is_polar": false, "nearest_neighbours_Å": {"V–C": 1.99, "V–Cu": 2.64, "V–Al": 2.73}, "neighbours": {"V1": "3 C at 2.01 Å, 3 Al at 2.73 Å and 9 V (3 at 2.78 and 6 at 2.88 Å)", "V2": "3 C at 1.99 Å, 3 Cu at 2.64 Å and 9 V (3 at 2.78 and 6 at 2.88 Å)", "Cu": "6 V at 2.64 Å and 6 Cu at 2.88 Å [anticuboctahedron]", "Al": "6 V at 2.73 Å and 6 Al at 2.88 Å [anticuboctahedron]", "C": "6 V (3 at 1.99 and 3 at 2.01 Å) [CV₆ octahedron]"}, "lowest_mixture_of_other_formulas": [{"formula": "V2C", "space_group": "Pnma", "share_of_atoms": 0.5, "formation_energy_eV_per_atom": -0.572, "structure_is_by_analogy": true}, {"formula": "V2AlC", "space_group": "P6_3/mmc", "share_of_atoms": 0.333, "formation_energy_eV_per_atom": -0.59, "structure_is_from": "the Materials Project"}, {"formula": "Cu3Al", "space_group": "Pmmn", "share_of_atoms": 0.167, "formation_energy_eV_per_atom": -0.199, "structure_is_from": "the Materials Project"}], "energy_above_that_mixture_meV_per_atom": 86}, "notes_on_the_results": {"notes": ["Through its 3 C, each V shares edges with 3 V, and corners with 9 V (V–C–V 92 to 179°). That count leaves out Cu and Al.", "The formation energy is relative to bcc V, fcc Cu, fcc Al and graphite.", "The V₂C in the mixture lies 9 meV per atom below a measured form, which is in space group Pbcn (COD 1533881).", "No lower state came from starting with parallel or opposed spins."]}, "run_times": {"relaxation_and_ground_state": ["The learned potential PET-OMat, first guess at the structure, which DFT may not use (8 atoms): 11 s on 4 vCPUs (AMD EPYC).", "r²SCAN single point, 12 runs: from 13 s (8 atoms, 432 k-points, light settings) to 70 s (16 atoms, 288 k-points, spin-polarised, light settings) on 4 vCPUs (Intel Xeon), summing to 5.4 min.", "r²SCAN single point, 4 runs (16 atoms, 288 k-points, spin-polarised, light settings): 13 to 35 s each on 16 vCPUs, summing to 1.8 min.", "r²SCAN relaxation (8 atoms, 507 k-points, 5 steps): 21 s on 4 vCPUs (Intel Xeon).", "r²SCAN single point with band energies (8 atoms, 588 k-points, bands at 192 k-points): 12 s on 4 vCPUs (AMD EPYC).", "Together these used 54 vCPU-minutes."]}}